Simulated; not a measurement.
{"formula": "C20H14F2", "space_group": "P2_1/c", "property": "effective masses", "method": {"name": "r²SCAN+rVV10 without spin–orbit coupling or phonons, as the bare bands' conductivity masses, averaged over each edge's carriers at 300 K", "program": "The DFT code and BoltzTraP2 26.3.1", "known_error": "We have no test on crystals of molecules or on bands as narrow as its electrons', whose masses depend strongly on the functional, and whose real carriers often hop as small polarons."}, "notes": ["A carrier's mass is the harmonic mean over directions.", "The distance to the next band is the least at one k-point, among the states within 0.1 eV of the edge.", "Coordinates of k are in the reciprocal axes of the conventional cell.", "The remaining notes are on the crystal's structure and ground state.", "In a crystal of molecules, the gap in r²SCAN+rVV10 was typically 35 to 45% narrower than by G₀W₀ in our tests."], "structure": {"cell": {"a": 8.133, "b": 12.474, "c": 6.567, "beta": 99.97}, "sites": [["C", "4e", 0.0077, 0.1639, 0.4869], ["C", "4e", 0.0331, 0.1099, 0.6787], ["C", "4e", 0.0804, 0.5017, 0.5604], ["C", "4e", 0.1046, 0.5581, 0.7549], ["C", "4e", 0.1463, 0.6673, 0.1386], ["C", "4e", 0.1946, 0.1063, 0.8065], ["C", "4e", 0.2142, 0.0514, 0.9892], ["C", "4e", 0.2619, 0.5627, 0.8845], ["C", "4e", 0.2778, 0.6156, 0.0695], ["C", "4e", 0.3396, 0.1631, 0.7421], ["H", "4e", 0.112, 0.2031, 0.4359], ["H", "4e", 0.166, 0.7069, 0.2875], ["H", "4e", 0.3152, 0.249, 0.719], ["H", "4e", 0.3379, 0.0491, 0.0818], ["H", "4e", 0.3707, 0.5243, 0.8435], ["H", "4e", 0.3663, 0.1324, 0.5951], ["H", "4e", 0.4518, 0.1542, 0.8589], ["F", "4e", 0.4295, 0.6168, 0.1941]], "relaxed_in": "r²SCAN+rVV10", "starting_structure": "a measured one from the Crystallography Open Database"}, "values": {"electron_mass_mₑ": 3.9, "electron_masses_by_direction_mₑ": {"along b": 2.5, "at 5° from c": 3.8, "at 5° from the normal to the bc plane": 8.8}, "electron_density_of_states_mass_mₑ": 5.0, "effective_density_of_conduction_states_at_300_K_per_cm3": 2.8e+20, "conduction_bottom_at": "near k = (0.5, 0, −0.24)", "distance_to_the_next_conduction_band_eV": 0.01, "hole_mass_mₑ": 1.9, "hole_masses_by_direction_mₑ": {"at 3° from c": 1.1, "along b": 2.1, "at 3° from the normal to the bc plane": 8.0}, "hole_density_of_states_mass_mₑ": 2.2, "effective_density_of_valence_states_at_300_K_per_cm3": 8e+19, "valence_top_at": "zone-boundary point k = (0.5, 0, 0)", "distance_to_the_next_valence_band_eV": 0.07}, "ground_state": {"method": "r²SCAN+rVV10", "program": "dft", "energy_above_hull_meV_per_atom": 149, "magnetic_order": "none"}, "run_times": {"this_property": ["r²SCAN+rVV10 single point with band energies, 7 runs (72 atoms, 20 k-points): from 12 s (bands at 1 k-point) to 2.1 min (bands at 320 k-points) on 16 vCPUs, summing to 6.7 min.", "BoltzTraP2, band interpolation and Boltzmann transport (72 atoms, 6 bands, 561 irreducible k-points): 13 s on 4 vCPUs (AMD EPYC).", "Together these used 1.8 vCPU-hours."]}}